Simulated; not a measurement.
{"formula": "AgHgNiF6", "space_group": "C2/c", "property": "relaxed structure and formation energy", "method": {"name": "r²SCAN+U (U = 2.4 eV on Ni)", "program": "dft", "known_error": "On oxides and halides with a U in our tests, it missed measured formation enthalpies by 0.03 eV per atom and volumes by 1% on average. Its competing phases and elements may have used any of our builds. Put on one zero, their energies agreed within 0.13 meV per atom in nine of ten, but about one magnetic run in fifty ended in another state."}, "notes": ["A learned potential took the relaxation's first steps, and DFT finished it. No distortion of lower symmetry was looked for, except any that an order of spins or orbitals brings, so the crystal may be unstable against one.", "The values with spin–orbit coupling rest on a further run, with no atom moved and the spins started along c. All the others leave it out.", "The hull is built from a list of measured and predicted phases of these elements, in the same method. Most of those were relaxed by a learned potential and then loosely by DFT, which in a few left the potential's cell as it was.", "The energies of the metals with a U, and of O₂, F₂ and Cl₂, each have a shift that is fitted to measured formation enthalpies.", "In our tests on fluorides of Cr and Co, the method favoured the metal's higher valence by about 0.2 eV per metal atom, which bears on the energy above the hull.", "A label such as F1 counts that element's sites, in the structure's order.", "Our list of phases has no other structure of this formula, so none was compared.", "Its gap is called direct or indirect in the zone of the magnetic cell, which is twice as large as the crystal's primitive cell and folds its bands.", "r²SCAN+U can choose the wrong magnetic order, or give one to a crystal that really has none."], "caution": "Some of these results are doubtful; see the notes after them.", "structure": {"cell": {"a": 5.383, "b": 10.283, "c": 9.017, "beta": 90.42}, "sites": [["Ag", "4a", 0, 0, 0], ["Hg", "4e", 0, 0.3223, 0.25], ["Ni", "4e", 0, 0.6494, 0.25], ["F", "8f", 0.1559, 0.2057, 0.6369], ["F", "8f", 0.1768, 0.487, 0.6348], ["F", "8f", 0.2036, 0.1445, 0.1161]], "relaxed_in": "r²SCAN+U (U = 2.4 eV on Ni)", "before_relaxation": {"source": "a calculated one from the Alexandria database", "space_group": "P-31c", "cell": {"a": 5.678, "c": 9.213}, "sites": [["Ag", "2b", 0, 0, 0], ["Hg", "2c", "1/3", "2/3", 0.25], ["Ni", "2d", "2/3", "1/3", 0.25], ["F", "12i", 0.0432, 0.3636, 0.6302]]}}, "values": {"formation_energy_eV_per_atom": -1.709, "energy_above_hull_meV_per_atom": 55, "band_gap_eV": 0.95, "gap_is_direct": false, "least_direct_gap_eV": 1.03, "density_g_per_cm3": 6.4, "volume_Å3_per_atom": 13.86, "magnetic_order": "antiferromagnetic", "kind_of_order_is_decided_in_this_method": false, "net_moment_μB_per_formula_unit": 0.0, "formation_energy_with_spin_orbit_eV_per_atom": -1.704, "band_gap_with_spin_orbit_eV": 0.93, "dimensions_of_bonding": 3, "is_polar": false, "nearest_neighbours_Å": {"Ni–F": 1.99, "Ag–F": 2.12, "Hg–F": 2.13}, "neighbours": {"Ag": "6 F (2 at 2.12, 2 at 2.13 and 2 at 2.59 Å) [AgF₆ octahedron, uneven bonds, angles 80 to 100°]", "Hg": "6 F (2 at 2.13, 2 at 2.42 and 2 at 2.45 Å, the nearest two 164° apart)", "Ni": "6 F at 1.99 Å [NiF₆ octahedron, angles 83 to 93°]", "F1": "1 Ni at 1.99 Å, 1 Hg at 2.13 Å (Ni–F–Hg 103°) and 1 Ag at 2.59 Å", "F2": "1 Ni at 1.99 Å, 1 Ag at 2.13 Å (Ni–F–Ag 137°) and 1 Hg at 2.42 Å", "F3": "1 Ni at 1.99 Å, 1 Ag at 2.12 Å (Ni–F–Ag 137°) and 1 Hg at 2.45 Å"}, "shortest_distances_of_other_pairs_Å": {"Hg–Ni": 3.23, "Ag–Ni": 3.82, "Ag–Hg": 3.95}, "lowest_mixture_of_other_formulas": [{"formula": "AgHgF4", "space_group": "I4/mcm", "share_of_atoms": 0.667, "formation_energy_eV_per_atom": -1.491, "structure_is_from": "Alexandria"}, {"formula": "NiF2", "space_group": "P4_2/mnm", "share_of_atoms": 0.333, "formation_energy_eV_per_atom": -2.309, "structure_is_from": "the Materials Project"}], "energy_above_that_mixture_meV_per_atom": 55}, "notes_on_the_results": {"notes": ["The crystal's relaxation began in space group P-31c with 18 atoms in the primitive cell, and didn't keep that symmetry.", "Through its 6 F, Ag shares corners with 6 Hg and 6 Ni. Through its 6 F, Hg shares edges with 3 Ni, and corners with 6 Ag. Through its 6 F, Ni shares edges with 3 Hg, and corners with 6 Ag.", "The formation energy is relative to fcc Ag, solid Hg, Ni's fitted energy and F₂'s fitted energy.", "The magnetic order is undecided, since the lowest states are too close to rank with confidence.", "The gap depends on the order: in r²SCAN+U and on the same k-points, another state, with a net moment of 1.0 μB per formula unit, has a gap that is 0.09 eV narrower.", "Occupations of the d shells' natural orbitals, out of 1 for each spin, with U = 2.4 eV on Ni: Ni, majority 1.00 × 3, 0.99, 0.98 and minority 1.00 × 3, 0.11 × 2.", "The crystal has moments on Ag, which has no U, and in our tests on such compounds the gap in r²SCAN+U was typically a third of HSE06's."]}, "run_times": {"relaxation_and_ground_state": ["The learned potential PET-OMat, first guess at the structure, which DFT may not use (18 atoms): 12 s on 4 vCPUs (AMD EPYC).", "r²SCAN+U single point, 12 runs (18 atoms): from 11 s (81 k-points, light settings) to 38 s (81 k-points, spin-polarised, light settings) on 4 vCPUs (Intel Xeon), summing to 4.2 min.", "r²SCAN+U single point, 13 runs (spin-polarised): from 14 s (36 atoms, 48 k-points, light settings) to 41 s (18 atoms, 180 k-points) on 16 vCPUs, summing to 6.3 min.", "r²SCAN+U search for the lowest filling of the orbitals (18 atoms, 12 k-points, spin-polarised, light settings): 42 s on 4 vCPUs (Intel Xeon).", "r²SCAN+U relaxation, 14 runs (spin-polarised): from 33 s (18 atoms, 245 k-points, 7 steps) to 5.1 min (36 atoms, 84 k-points, 15 steps) on 16 vCPUs (Intel Xeon), summing to 30 min.", "r²SCAN+U single point (36 atoms, 24 k-points, spin-polarised): 27 s on 16 vCPUs (AMD EPYC).", "r²SCAN+U single point with band energies, 3 runs (36 atoms, spin-polarised): from 29 s (84 k-points, bands at 46 k-points) to 2.2 min (84 k-points, bands at 101 k-points) on 16 vCPUs, summing to 3.4 min.", "r²SCAN+U+SOC single point with band energies (36 atoms, 24 k-points, bands at 14 k-points): 4.3 min on 16 vCPUs (Intel Xeon).", "Together these used 12 vCPU-hours."]}}